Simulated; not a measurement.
{"formula": "Nb3Mn7FeIn", "space_group": "P3m1", "property": "plasma frequency and Fermi velocity", "method": {"name": "r²SCAN", "program": "The DFT code and BoltzTraP2 26.3.1", "known_error": "In our tests on 28 metals, its plasma frequencies missed the measured ones by 13% in the median and were mostly too high, most of all in the magnets Fe and FeSn, at 1.7 and 2.6 times the measured."}, "notes": ["BoltzTraP2 interpolated the bands from 1334 irreducible k-points. The sums over the Fermi surface are at 300 K, without spin–orbit coupling, averaged over magnetic domains. The plasma frequency is Drude's, unscreened. All electrons are taken to have one mean free path λ, which isn't calculated. Correlations that make electrons heavier are left out.", "These are the figures of the magnetic order that is given, and can change much with that order.", "The remaining notes are on the crystal's structure and ground state.", "r²SCAN puts the magnetic metals Cr, Fe and Co too low in energy beside many of their compounds, so one that has been made can seem unstable, most of all where that element is among its competing phases.", "A non-collinear magnetic order, of which none was calculated, may be lower.", "r²SCAN can give a metal moments that are too large, or that the real one lacks, and can choose the wrong order.", "r²SCAN's large moments on Mn made several metals' volumes over 5% too large in our tests."], "caution": "The crystal's structure or ground state is in some doubt; see the notes after the results.", "values": {"plasma_frequency_eV": 1.18, "rms_fermi_velocity_1e5_m_per_s": 1.01, "resistivity_times_mean_free_path_1e-16_ohm_m2": 38.6, "lowest_plasma_frequency_eV": 1.1, "highest_plasma_frequency_eV": 1.22, "resistivity_times_mean_free_path_along_best_axis_1e-16_ohm_m2": 36.1, "resistivity_times_mean_free_path_along_worst_axis_1e-16_ohm_m2": 44.8}, "structure": {"cell": {"a": 4.98, "c": 8.062}, "sites": [["Nb", "1a", 0, 0, 0], ["Nb", "1a", 0, 0, 0.3539], ["Nb", "1b", "1/3", "2/3", 0.4915], ["Mn", "1c", "2/3", "1/3", 0.9179], ["Mn", "3d", 0.4981, 0.5019, 0.1831], ["Mn", "3d", 0.8373, 0.1627, 0.6629], ["Fe", "1c", "2/3", "1/3", 0.4233], ["In", "1b", "1/3", "2/3", 0.8651]], "relaxed_in": "r²SCAN", "starting_structure": "a calculated one, made by putting other elements into a structure from the Materials Project or the Crystallography Open Database and relaxing it with the learned potential PET-OMat"}, "ground_state": {"method": "r²SCAN", "program": "dft", "energy_above_hull_meV_per_atom": 51, "magnetic_order": "antiferromagnetic"}, "notes_on_the_results": {"notes": ["The plasma frequency is 1.22 eV in the ab plane and 1.10 along c, with a root mean square of 1.18. On their own k-mesh, these sums have 0.75 states per eV and atom at the Fermi level.", "The resistivity times λ is 36.1 × 10⁻¹⁶ Ω m² in the ab plane and 44.8 along c, with a harmonic mean of 38.6.", "The remaining notes are on the crystal's structure and ground state.", "In its magnetic order, a distortion strains the crystal by up to 0.9% and shifts atoms by up to 0.04 Å, which is averaged out in the structure that is given."]}, "run_times": {"this_property": ["r²SCAN single point with band energies, 15 runs (24 atoms, 240 k-points, spin-polarised): from 98 s (bands at 70 k-points) to 3.6 min (bands at 267 k-points) on 16 vCPUs (AMD EPYC), summing to 46 min.", "BoltzTraP2, band interpolation and Boltzmann transport, 4 runs (24 atoms, 22 bands): from 7 s (70 irreducible k-points) to 11 s (1,334 irreducible k-points) on 4 vCPUs (AMD EPYC), summing to 35 s.", "Together these used 12 vCPU-hours."]}}